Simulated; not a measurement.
{"series": "A free film of monoclinic (P2₁/c) HfO2 with (001) faces, at its crystal's own lattice, with 2 × (O replaced by 2 F) on each face of the cell", "what_changes": "the thickness", "about": "These values are gathered from the members' own records, and the series may have further members that aren't given here. A pair of members is compared in the methods that have both. The methods disagree on it if two put it in opposite orders, each by more than any stated margin, and it's otherwise too close to tell if one is within that margin. Signs are counted likewise. A percentage is null where the mean size is within the margin. Agreement between methods doesn't show that they're right.", "quantities": [{"quantity": "the mean surface energy of its two faces, against free HF and H2O at 0 K, in J/m²", "methods_and_checks": ["Single points, in VASP unless another code is named, on r²SCAN+rVV10 structures that the learned potential PET-MAD searched, at 0 K with static nuclei. One-shot HSE06 is HSE06's energy and levels on r²SCAN+rVV10's orbitals, without self-consistency. It hasn't been checked against measurements. A search with twice the effort, from another seed, found a lower form, by over 0.02 J/m², in 3 of 34 films with an ending or moved ions that keep their phase. The largest gain was 0.09 J/m², or 8% of their mean surface energy. The records give the forms so found, but a film with no such start may have missed as much."], "members": [{"member": "2 layers", "note": "The bare film that its change counts from is only metastable, 0.49 J/m² over one that has left the phase, in r²SCAN+rVV10.", "r²SCAN+rVV10": -0.98, "r²SCAN": -1.113, "PBEsol": -0.91, "LDA": -1.025, "one-shot HSE06": -0.976, "HSE06": -0.98}, {"member": "4 layers", "r²SCAN+rVV10": -0.942, "r²SCAN": -1.093, "PBEsol": -0.896, "LDA": -1.015, "one-shot HSE06": -0.963, "HSE06": -0.967}, {"member": "6 layers", "r²SCAN+rVV10": -0.94, "r²SCAN": -1.092, "PBEsol": -0.896, "LDA": -1.016, "one-shot HSE06": -0.96, "HSE06": -0.963}, {"member": "8 layers", "r²SCAN+rVV10": -0.941, "r²SCAN": -1.093, "PBEsol": -0.896, "LDA": -1.017, "one-shot HSE06": -0.961, "HSE06": -0.964}], "agreement": {"margin": 0.02, "all methods": {"on_each_member's_sign": {"agree": 4, "disagree": 0}, "on_each_pair's_order": {"agree": 0, "disagree": 0, "too_close_to_tell": 6}}, "r²SCAN against r²SCAN+rVV10": {"on_each_member's_sign": {"agree": 4, "disagree": 0}, "on_each_pair's_order": {"agree": 1, "disagree": 0, "too_close_to_tell": 5}, "mean_difference": -0.147, "mean_absolute_difference_as_percent_of_the_mean_size": 15.5, "mean_absolute_difference_in_changes_between_members_as_percent_of_their_mean_size": 47.9}, "PBEsol against r²SCAN+rVV10": {"on_each_member's_sign": {"agree": 4, "disagree": 0}, "on_each_pair's_order": {"agree": 0, "disagree": 0, "too_close_to_tell": 6}, "mean_difference": 0.0512, "mean_absolute_difference_as_percent_of_the_mean_size": 5.4, "mean_absolute_difference_in_changes_between_members_as_percent_of_their_mean_size": 65.3}, "LDA against r²SCAN+rVV10": {"on_each_member's_sign": {"agree": 4, "disagree": 0}, "on_each_pair's_order": {"agree": 0, "disagree": 0, "too_close_to_tell": 6}, "mean_difference": -0.0675, "mean_absolute_difference_as_percent_of_the_mean_size": 7.1, "mean_absolute_difference_in_changes_between_members_as_percent_of_their_mean_size": 79.3}, "one-shot HSE06 against r²SCAN+rVV10": {"on_each_member's_sign": {"agree": 4, "disagree": 0}, "on_each_pair's_order": {"agree": 0, "disagree": 0, "too_close_to_tell": 6}, "mean_difference": -0.0143, "mean_absolute_difference_as_percent_of_the_mean_size": 1.7, "mean_absolute_difference_in_changes_between_members_as_percent_of_their_mean_size": 62.0}, "HSE06 against r²SCAN+rVV10": {"on_each_member's_sign": {"agree": 4, "disagree": 0}, "on_each_pair's_order": {"agree": 0, "disagree": 0, "too_close_to_tell": 6}, "mean_difference": -0.0178, "mean_absolute_difference_as_percent_of_the_mean_size": 1.9, "mean_absolute_difference_in_changes_between_members_as_percent_of_their_mean_size": 62.0}}}, {"quantity": "the film's energy over the compound's usual crystal, against free HF and H2O at 0 K, in meV per cation", "methods_and_checks": ["Single points, in VASP unless another code is named, on r²SCAN+rVV10 structures that the learned potential PET-MAD searched, at 0 K with static nuclei. One-shot HSE06 is HSE06's energy and levels on r²SCAN+rVV10's orbitals, without self-consistency. It hasn't been checked against measurements. A search with twice the effort, from another seed, found a lower form, by over 0.02 J/m², in 3 of 34 films with an ending or moved ions that keep their phase. The largest gain was 0.09 J/m², or 8% of their mean surface energy. The records give the forms so found, but a film with no such start may have missed as much."], "members": [{"member": "2 layers", "note": "The bare film that its change counts from is only metastable, 0.49 J/m² over one that has left the phase, in r²SCAN+rVV10.", "r²SCAN+rVV10": -806.6, "r²SCAN": -915.5, "PBEsol": -748.5, "LDA": -843.4, "one-shot HSE06": -803.3, "HSE06": -806.2}, {"member": "4 layers", "r²SCAN+rVV10": -387.5, "r²SCAN": -449.6, "PBEsol": -368.8, "LDA": -417.7, "one-shot HSE06": -396.0, "HSE06": -397.6}, {"member": "6 layers", "r²SCAN+rVV10": -257.8, "r²SCAN": -299.6, "PBEsol": -245.6, "LDA": -278.6, "one-shot HSE06": -263.1, "HSE06": -264.2}, {"member": "8 layers", "r²SCAN+rVV10": -193.5, "r²SCAN": -224.8, "PBEsol": -184.3, "LDA": -209.2, "one-shot HSE06": -197.6, "HSE06": -198.3}], "agreement": {"margin": 3.0, "all methods": {"on_each_member's_sign": {"agree": 4, "disagree": 0}, "on_each_pair's_order": {"agree": 6, "disagree": 0}}, "r²SCAN against r²SCAN+rVV10": {"on_each_member's_sign": {"agree": 4, "disagree": 0}, "on_each_pair's_order": {"agree": 6, "disagree": 0}, "mean_difference": -61.0, "mean_absolute_difference_as_percent_of_the_mean_size": 14.8, "mean_absolute_difference_in_changes_between_members_as_percent_of_their_mean_size": 12.9}, "PBEsol against r²SCAN+rVV10": {"on_each_member's_sign": {"agree": 4, "disagree": 0}, "on_each_pair's_order": {"agree": 6, "disagree": 0}, "mean_difference": 24.6, "mean_absolute_difference_as_percent_of_the_mean_size": 6.0, "mean_absolute_difference_in_changes_between_members_as_percent_of_their_mean_size": 7.8}, "LDA against r²SCAN+rVV10": {"on_each_member's_sign": {"agree": 4, "disagree": 0}, "on_each_pair's_order": {"agree": 6, "disagree": 0}, "mean_difference": -25.9, "mean_absolute_difference_as_percent_of_the_mean_size": 6.3, "mean_absolute_difference_in_changes_between_members_as_percent_of_their_mean_size": 3.7}, "one-shot HSE06 against r²SCAN+rVV10": {"on_each_member's_sign": {"agree": 4, "disagree": 0}, "on_each_pair's_order": {"agree": 6, "disagree": 0}, "mean_difference": -3.65, "mean_absolute_difference_as_percent_of_the_mean_size": 1.3, "mean_absolute_difference_in_changes_between_members_as_percent_of_their_mean_size": 1.9}, "HSE06 against r²SCAN+rVV10": {"on_each_member's_sign": {"agree": 4, "disagree": 0}, "on_each_pair's_order": {"agree": 6, "disagree": 0}, "mean_difference": -5.23, "mean_absolute_difference_as_percent_of_the_mean_size": 1.3, "mean_absolute_difference_in_changes_between_members_as_percent_of_their_mean_size": 1.7}}}, {"quantity": "the film's gap, in eV", "methods_and_checks": ["Single points, in VASP unless another code is named, on r²SCAN+rVV10 structures that the learned potential PET-MAD searched, at 0 K with static nuclei. One-shot HSE06 is HSE06's energy and levels on r²SCAN+rVV10's orbitals, without self-consistency. The crystals' ionisation energies in HSE06, one-shot or self-consistent, against 9 from photoemission on oxides and GaN: 7% off on average (our mark is 10%), and 3 are too large in size; the changes between them are 71% off (mark 50%), and 24 of 27 go the right way. This missed our marks. A search with twice the effort, from another seed, found a lower form, by over 0.02 J/m², in 3 of 34 films with an ending or moved ions that keep their phase. The largest gain was 0.09 J/m², or 8% of their mean surface energy. The records give the forms so found, but a film with no such start may have missed as much. One-shot gaps are wider than self-consistent ones by 10% in TiO2, 32% in CeO2, and within 5% of them in our other compounds that had both."], "members": [{"member": "2 layers", "note": "The bare film that its change counts from is only metastable, 0.49 J/m² over one that has left the phase, in r²SCAN+rVV10.", "r²SCAN+rVV10": 5.76, "one-shot HSE06": 7.07, "HSE06": 6.99}, {"member": "4 layers", "r²SCAN+rVV10": 4.83, "one-shot HSE06": 6.07, "HSE06": 5.98}, {"member": "6 layers", "r²SCAN+rVV10": 4.69, "one-shot HSE06": 5.9, "HSE06": 5.81}, {"member": "8 layers", "r²SCAN+rVV10": 4.63, "one-shot HSE06": 5.84, "HSE06": 5.74}], "agreement": {"margin": 0.05, "all methods": {"on_each_member's_sign": {"agree": 4, "disagree": 0}, "on_each_pair's_order": {"agree": 6, "disagree": 0}}, "one-shot HSE06 against r²SCAN+rVV10": {"on_each_member's_sign": {"agree": 4, "disagree": 0}, "on_each_pair's_order": {"agree": 6, "disagree": 0}, "mean_difference": 1.24, "mean_absolute_difference_as_percent_of_the_mean_size": 25.0, "mean_absolute_difference_in_changes_between_members_as_percent_of_their_mean_size": 9.3}, "HSE06 against r²SCAN+rVV10": {"on_each_member's_sign": {"agree": 4, "disagree": 0}, "on_each_pair's_order": {"agree": 6, "disagree": 0}, "mean_difference": 1.15, "mean_absolute_difference_as_percent_of_the_mean_size": 23.2, "mean_absolute_difference_in_changes_between_members_as_percent_of_their_mean_size": 11.0}}}, {"quantity": "the crystal's ionisation energy through the film's faces, as their mean, in eV", "methods_and_checks": ["Single points, in VASP unless another code is named, on r²SCAN+rVV10 structures that the learned potential PET-MAD searched, at 0 K with static nuclei. One-shot HSE06 is HSE06's energy and levels on r²SCAN+rVV10's orbitals, without self-consistency. The crystals' ionisation energies in HSE06, one-shot or self-consistent, against 9 from photoemission on oxides and GaN: 7% off on average (our mark is 10%), and 3 are too large in size; the changes between them are 71% off (mark 50%), and 24 of 27 go the right way. This missed our marks. A search with twice the effort, from another seed, found a lower form, by over 0.02 J/m², in 3 of 34 films with an ending or moved ions that keep their phase. The largest gain was 0.09 J/m², or 8% of their mean surface energy. The records give the forms so found, but a film with no such start may have missed as much. One-shot gaps are wider than self-consistent ones by 10% in TiO2, 32% in CeO2, and within 5% of them in our other compounds that had both."], "members": [{"member": "2 layers", "note": "The bare film that its change counts from is only metastable, 0.49 J/m² over one that has left the phase, in r²SCAN+rVV10.", "r²SCAN+rVV10": 9.65, "one-shot HSE06": 10.39, "HSE06": 10.51}, {"member": "4 layers", "r²SCAN+rVV10": 9.5, "one-shot HSE06": 10.24, "HSE06": 10.36}, {"member": "6 layers", "r²SCAN+rVV10": 9.49, "one-shot HSE06": 10.23, "HSE06": 10.34}, {"member": "8 layers", "r²SCAN+rVV10": 9.48, "one-shot HSE06": 10.22, "HSE06": 10.33}], "agreement": {"margin": 0.05, "all methods": {"on_each_member's_sign": {"agree": 4, "disagree": 0}, "on_each_pair's_order": {"agree": 3, "disagree": 0, "too_close_to_tell": 3}}, "one-shot HSE06 against r²SCAN+rVV10": {"on_each_member's_sign": {"agree": 4, "disagree": 0}, "on_each_pair's_order": {"agree": 3, "disagree": 0, "too_close_to_tell": 3}, "mean_difference": 0.74, "mean_absolute_difference_as_percent_of_the_mean_size": 7.8, "mean_absolute_difference_in_changes_between_members_as_percent_of_their_mean_size": 0.0}, "HSE06 against r²SCAN+rVV10": {"on_each_member's_sign": {"agree": 4, "disagree": 0}, "on_each_pair's_order": {"agree": 3, "disagree": 0, "too_close_to_tell": 3}, "mean_difference": 0.855, "mean_absolute_difference_as_percent_of_the_mean_size": 9.0, "mean_absolute_difference_in_changes_between_members_as_percent_of_their_mean_size": 7.7}}}, {"quantity": "the energy of the change from the bare film, against free HF and H2O at 0 K, in eV for each (O replaced by 2 F)", "methods_and_checks": ["Single points, in VASP unless another code is named, on r²SCAN+rVV10 structures that the learned potential PET-MAD searched, at 0 K with static nuclei. One-shot HSE06 is HSE06's energy and levels on r²SCAN+rVV10's orbitals, without self-consistency. It hasn't been checked against measurements. A search with twice the effort, from another seed, found a lower form, by over 0.02 J/m², in 3 of 34 films with an ending or moved ions that keep their phase. The largest gain was 0.09 J/m², or 8% of their mean surface energy. The records give the forms so found, but a film with no such start may have missed as much."], "members": [{"member": "2 layers", "note": "The bare film that its change counts from is only metastable, 0.49 J/m² over one that has left the phase, in r²SCAN+rVV10.", "r²SCAN+rVV10": -2.653, "r²SCAN": -2.57, "PBEsol": -2.316, "LDA": -2.627, "one-shot HSE06": -2.335, "HSE06": -2.334}, {"member": "4 layers", "r²SCAN+rVV10": -2.422, "r²SCAN": -2.332, "PBEsol": -2.116, "LDA": -2.452, "one-shot HSE06": -2.101, "HSE06": -2.101}, {"member": "6 layers", "r²SCAN+rVV10": -2.446, "r²SCAN": -2.353, "PBEsol": -2.135, "LDA": -2.471, "one-shot HSE06": -2.119, "HSE06": -2.119}, {"member": "8 layers", "r²SCAN+rVV10": -2.452, "r²SCAN": -2.358, "PBEsol": -2.137, "LDA": -2.47, "one-shot HSE06": -2.124, "HSE06": -2.123}], "agreement": {"margin": 0.03, "all methods": {"on_each_member's_sign": {"agree": 4, "disagree": 0}, "on_each_pair's_order": {"agree": 3, "disagree": 0, "too_close_to_tell": 3}}, "r²SCAN against r²SCAN+rVV10": {"on_each_member's_sign": {"agree": 4, "disagree": 0}, "on_each_pair's_order": {"agree": 3, "disagree": 0, "too_close_to_tell": 3}, "mean_difference": 0.09, "mean_absolute_difference_as_percent_of_the_mean_size": 3.6, "mean_absolute_difference_in_changes_between_members_as_percent_of_their_mean_size": 5.2}, "PBEsol against r²SCAN+rVV10": {"on_each_member's_sign": {"agree": 4, "disagree": 0}, "on_each_pair's_order": {"agree": 3, "disagree": 0, "too_close_to_tell": 3}, "mean_difference": 0.317, "mean_absolute_difference_as_percent_of_the_mean_size": 12.7, "mean_absolute_difference_in_changes_between_members_as_percent_of_their_mean_size": 13.9}, "LDA against r²SCAN+rVV10": {"on_each_member's_sign": {"agree": 4, "disagree": 0}, "on_each_pair's_order": {"agree": 3, "disagree": 0, "too_close_to_tell": 3}, "mean_difference": -0.0117, "mean_absolute_difference_as_percent_of_the_mean_size": 1.0, "mean_absolute_difference_in_changes_between_members_as_percent_of_their_mean_size": 25.0}, "one-shot HSE06 against r²SCAN+rVV10": {"on_each_member's_sign": {"agree": 4, "disagree": 0}, "on_each_pair's_order": {"agree": 3, "disagree": 0, "too_close_to_tell": 3}, "mean_difference": 0.324, "mean_absolute_difference_as_percent_of_the_mean_size": 13.0, "mean_absolute_difference_in_changes_between_members_as_percent_of_their_mean_size": 5.2}, "HSE06 against r²SCAN+rVV10": {"on_each_member's_sign": {"agree": 4, "disagree": 0}, "on_each_pair's_order": {"agree": 3, "disagree": 0, "too_close_to_tell": 3}, "mean_difference": 0.324, "mean_absolute_difference_as_percent_of_the_mean_size": 13.0, "mean_absolute_difference_in_changes_between_members_as_percent_of_their_mean_size": 5.2}}}, {"quantity": "the mean surface stress, in N/m", "methods_and_checks": ["Single points, in VASP unless another code is named, on r²SCAN+rVV10 structures that the learned potential PET-MAD searched, at 0 K with static nuclei. One-shot HSE06 is HSE06's energy and levels on r²SCAN+rVV10's orbitals, without self-consistency. It hasn't been checked against measurements. A search with twice the effort, from another seed, found a lower form, by over 0.02 J/m², in 3 of 34 films with an ending or moved ions that keep their phase. The largest gain was 0.09 J/m², or 8% of their mean surface energy. The records give the forms so found, but a film with no such start may have missed as much."], "members": [{"member": "2 layers", "note": "The bare film that its change counts from is only metastable, 0.49 J/m² over one that has left the phase, in r²SCAN+rVV10.", "r²SCAN+rVV10": 0.28}, {"member": "4 layers", "r²SCAN+rVV10": -0.53}, {"member": "6 layers", "r²SCAN+rVV10": -0.49}, {"member": "8 layers", "r²SCAN+rVV10": -0.53}]}]}